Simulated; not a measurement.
{"formula": "TiPO4", "space_group": "Cmcm", "property": "orbital make-up of the electronic states", "method": {"name": "r²SCAN+U (U = 1.4 eV on Ti), with Löwdin's projections of the states", "program": "our DFT code", "known_error": "In our tests on eleven compounds of Cr to Ni, VASP's U, which acts on other orbitals than our DFT code's, gave the d states 1 to 9 points more of the valence edge, in one made the lowest empty state another band's, and moved the d states' centre up by up to 0.4 eV and the anion's p down by up to 0.6 in the five where those were compared, while another choice of orbitals often changes a share by 10 to 60% of itself."}, "notes": ["Our DFT code projects the states on free atoms' orbitals, made orthogonal by Löwdin's method, and our own script averages over energy, so counts and shares are approximate.", "A shell's centre is the mean energy of the middle 80% of its filled states, over all its element's atoms, and its marks are the means around their 10% and 90% points. Its count includes its share of the bonds, so a formally empty shell has one too.", "What a shell has below the lowest energy that is counted, as in the 2s bands of N, O and F, is left out, so its count can be short.", "Energies are from the valence-band top, and states are counted down to −12 eV. A shell may have gaps between its marks, so its centre is a mean and needn't be a level. Weight in a distant band can pull a mark far out, and the centre too.", "The U lowers the filled states of the shell that it acts on and raises the empty ones, so these figures depend on its size.", "The shares of the highest filled and the lowest empty state are means over any states that are degenerate with them. Those within 0.3 eV can differ, since a flatter band nearby can outweigh that state.", "The rest of the states lies in shells that aren't named, such as most elements' outer s, or in no orbital, as between the atoms. Most metals' empty p shells aren't projected on, so their neighbours' counts and shares take in part of that weight.", "The remaining notes are on the crystal's structure and ground state.", "r²SCAN+U can choose the wrong magnetic order, or give one to a crystal that really has none.", "A U can give moments to a compound with one d electron that really has none, as it does the metal SrVO₃, and VO₂, whose ions really pair."], "caution": "The crystal's structure or ground state is in some doubt; see the notes after the results.", "structure": {"cell": {"a": 5.305, "b": 7.934, "c": 6.433}, "sites": [["Ti", "4a", 0, 0, 0], ["P", "4c", 0, 0.3495, 0.25], ["O", "8f", 0, 0.2423, 0.0541], ["O", "8g", 0.2411, 0.4616, 0.25]], "relaxed_in": "r²SCAN+U (U = 1.4 eV on Ti)", "starting_structure": "a measured one from the Crystallography Open Database"}, "values": {"filled_shells": {"Ti 3d": {"electrons_per_atom": 2.1, "centre_eV": -2.89, "lower_mark_eV": -7.8, "upper_mark_eV": 0.0}, "P 3p": {"electrons_per_atom": 1.0, "centre_eV": -7.14, "lower_mark_eV": -7.9, "upper_mark_eV": -4.6}, "O 2p": {"electrons_per_atom": 5.0, "centre_eV": -4.83, "lower_mark_eV": -8.2, "upper_mark_eV": -2.6}}, "shares_within_0.3_eV_of_the_valence_band_top_percent": {"Ti 3d": 89, "O 2p": 9, "P 3p": 1, "the rest": 2}, "shares_within_0.3_eV_of_the_conduction_band_bottom_percent": {"Ti 3d": 88, "O 2p": 8, "P 3p": 1, "the rest": 3}, "shares_of_the_highest_filled_state_percent": {"Ti 3d": 87, "O 2p": 10, "P 3p": 1, "the rest": 2}, "shares_of_the_lowest_empty_state_percent": {"Ti 3d": 88, "O 2p": 5, "P 3p": 3, "the rest": 5}}, "ground_state": {"method": "r²SCAN+U", "program": "our DFT code", "energy_above_hull_meV_per_atom": 0, "magnetic_order": "antiferromagnetic"}, "notes_on_the_results": {"notes": ["The remaining notes are on the crystal's structure and ground state.", "The electrons with a U may settle in several states, and this is the lowest that a search found in this cell."]}, "run_times": {"this_property": ["Our DFT code, r²SCAN+U single point with density of states (24 atoms, 72 k-points, 756-point k-mesh for the density of states, spin-polarised): 72 s on 16 vCPUs (Intel Xeon)."]}}